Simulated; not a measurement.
{"formula": "Hf3Cu4Si2", "space_group": "P-62m", "property": "orbital make-up of the electronic states", "method": {"name": "r²SCAN, with Löwdin's projections of the states", "program": "our DFT code", "known_error": "In our tests on 61 crystals, our DFT code and VASP agreed within 0.05 eV on a centre and 1 point on a share nine times in ten, but another choice of orbitals often changes a share by 10 to 60% of itself, and typically moves a centre by 0.1 eV, or by 0.3 for an early metal's d and 0.7 for a metal's p."}, "notes": ["Our DFT code projects the states on free atoms' orbitals, made orthogonal by Löwdin's method, and our own script averages over energy, so counts and shares are approximate.", "A shell's centre is the mean energy of the middle 80% of its filled states, over all its element's atoms, and its marks are the means around their 10% and 90% points. Its count includes its share of the bonds, so a formally empty shell has one too.", "Energies are from the Fermi level, and states are counted down to −12 eV, or −17 for Hf 5d and Si 3p. A shell may have gaps between its marks, so its centre is a mean and needn't be a level. Weight in a distant band can pull a mark far out, and the centre too.", "Densities of states are of both spins, and are converged to about 5%, except beside narrow peaks and in dips. Those at the Fermi level are averaged over about 0.1 eV, so beside a steep edge they take in its tail.", "The rest of the states lies in shells that aren't named, such as most elements' outer s, or in no orbital, as between the atoms. Most metals' empty p shells aren't projected on, so their neighbours' counts and shares take in part of that weight.", "These states are calculated without spin–orbit coupling, which would split Hf 5d."], "values": {"filled_shells": {"Hf 5d": {"electrons_per_atom": 3.3, "centre_eV": -2.77, "lower_mark_eV": -6.6, "upper_mark_eV": -0.6}, "Cu 3d": {"electrons_per_atom": 9.7, "centre_eV": -3.6, "lower_mark_eV": -4.7, "upper_mark_eV": -2.3}, "Si 3p": {"electrons_per_atom": 3.2, "centre_eV": -3.65, "lower_mark_eV": -6.2, "upper_mark_eV": -1.2}}, "states_at_the_fermi_level_per_eV_per_atom": 0.33, "mean_states_per_eV_per_atom_in_ranges_from_the_fermi_level": {"−1.5 to 0 eV": 0.48, "−0.3 to 0 eV": 0.25, "0 to 0.3 eV": 0.33, "0 to 1.5 eV": 0.47}, "shares_at_the_fermi_level_percent": {"Hf 5d": 62, "Cu 3d": 14, "Si 3p": 7, "the rest": 16}, "states_at_the_fermi_level_per_eV_per_atom_of_its_element": {"Hf 5d": 0.62, "Cu 3d": 0.11, "Si 3p": 0.11}}, "structure": {"cell": {"a": 6.264, "c": 3.958}, "sites": [["Hf", "3f", 0.4129, 0, 0], ["Cu", "1a", 0, 0, 0], ["Cu", "3g", 0.7533, 0, 0.5], ["Si", "2d", "1/3", "2/3", 0.5]], "relaxed_in": "r²SCAN", "starting_structure": "a calculated one from the Materials Project"}, "ground_state": {"method": "r²SCAN", "program": "our DFT code", "energy_above_hull_meV_per_atom": 0, "magnetic_order": "none"}, "notes_on_the_results": {"notes": ["Within 1.5 eV of the Fermi level the density of states, per eV and atom and averaged over about 0.1 eV, is highest (0.88) at +1.30 eV. Within 1.5 eV of the Fermi level it is lowest (0.23) at −0.20 eV."]}, "run_times": {"this_property": ["Our DFT code, r²SCAN single point with density of states (9 atoms, 441 k-points, 2,448-point k-mesh for the density of states): 76 s on 4 vCPUs (AMD EPYC)."]}}